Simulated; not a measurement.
{"formula": "K3SbSe4", "space_group": "R3c", "property": "piezoelectric response", "method": {"name": "r²SCAN+rVV10, from the Berry phases and stresses of strained cells, the Born charges and the vibrations at Γ, at 0 K, with the response to a field in r²SCAN", "program": "dft", "known_error": "In our tests of r²SCAN on three crystals like wurtzite, d₃₃ was 2 to 20% from the measured one, and a soft crystal's coefficients, or those whose electrons' and atoms' parts largely cancel, can be much further off."}, "notes": ["The coefficients are the independent ones of one domain, in Voigt's notation, with x along a and y in the plane of a and b. e is for a held strain, and d for a free crystal. Both change sign in the inverted crystal.", "The values leave out spin–orbit coupling.", "The remaining notes are on the crystal's structure and ground state.", "The gap in r²SCAN+rVV10 is typically 20 to 30% too narrow, by our tests."], "caution": "Some of these results are doubtful; see the notes after them.", "structure": {"cell": {"a": 11.426, "c": 13.335}, "sites": [["K", "18b", 0.0058, 0.4723, 0], ["Sb", "6a", 0, 0, 0.0069], ["Se", "6a", 0, 0, 0.3202], ["Se", "18b", 0.0951, 0.5296, 0.735]], "relaxed_in": "r²SCAN+rVV10", "starting_structure": "a measured one from the Crystallography Open Database"}, "values": {"largest_longitudinal_e_C_per_m2": 0.43, "largest_longitudinal_d_pC_per_N": null, "largest_shear_d_pC_per_N": null, "size_of_hydrostatic_d_pC_per_N": null, "largest_longitudinal_g_mV_m_per_N": null, "largest_thickness_coupling_k2_percent": 11.0, "largest_shear_thickness_coupling_k2_percent": null, "largest_clamped_film_e31f_C_per_m2": 0.64, "largest_harvesting_figure_GPa": null, "e_C_per_m2": {"e15": -0.22, "e22": -0.25, "e31": -0.27, "e33": 0.43}, "d_pC_per_N": null, "elastic_constants_GPa": {"C11": 22.2, "C12": 13.4, "C13": 14.5, "C33": 29.2, "C44": 10.0, "C14": 3.3}}, "ground_state": {"method": "r²SCAN+rVV10", "program": "dft", "energy_above_hull_meV_per_atom": 0, "magnetic_order": "none"}, "notes_on_the_results": {"notes": ["Strain coefficients, for a free crystal, as calculated but too unsure to count: d₁₅ = −55.2, d₂₂ = −49.5, d₃₁ = −22.7 and d₃₃ = 37.4 pC/N.", "The longitudinal e is largest in size along c, at +0.43 C/m². Of that, +0.20 comes from the electrons with the atoms held, and +0.23 from the atoms' shifts, to which the vibration at 70 cm⁻¹ (78% K, 11% Sb and 10% Se, by kinetic energy) gives +0.21.", "A plate's most nearly longitudinal thickness vibration has a coupling k² of up to 11.0%, with the plate's normal along (x, y, z) = (0.00, 0.95, 0.30). Along it, the static permittivity with the cell held is 7.2, and the stiffness against stretching is 21 GPa. A shear thickness vibration's k² is too unsure to count as a result, since a small error in the forces would change it by more than a quarter.", "In a film that its substrate holds in the plane, the transverse coefficient e₃₁,f, which is the charge on its faces for a stretch in the plane, is up to 0.64 C/m² in size, with the film's normal along (x, y, z) = (0.36, 0.83, 0.42). With that normal, e₃₁,f is +0.64 C/m² for a stretch along (x, y, z) = (−0.54, −0.17, 0.82), against +0.18 for one across that. Of the +0.64, +0.32 comes from the electrons with the atoms held, and +0.32 from the atoms' shifts, to which the vibration at 78 cm⁻¹ (69% K, 16% Se and 14% Sb, by kinetic energy) gives +0.21. Its square over the permittivity is too unsure to count as a result, since a small error in the forces would change that by more than a quarter.", "The strain coefficients d are too unsure to count one by one, since together they would change by more than a quarter with C₁₁, C₂₂, … C₆₆ each 1 GPa stiffer and the vibrations stiffer by their likely error. Most of that change comes from the vibrations, the lowest of which is at 21 cm⁻¹. So stiffened, the largest longitudinal d would be 38.1 pC/N, a plate's largest voltage coefficient g would be 448 mV m/N and the largest shear coefficient would be 65.0 pC/N. The hydrostatic coefficient is too unsure to count as a result, since a small error in the forces would change it by more than a quarter. For a field along the polar axis, in whichever sense gives the larger result, the least of the three principal strain coefficients is −22.7 pC/N.", "Those oversensitive figures came out as follows: the shear k² 35.3%, e₃₁,f²/ε 5.4 GPa, the largest longitudinal d 63.2 pC/N, a plate's largest g 628.9 mV m/N, the largest shear coefficient 113.3 pC/N and the hydrostatic coefficient 8.1 pC/N."]}, "run_times": {"this_property": ["r²SCAN+rVV10 finite-difference Γ-point phonons with their ground state (16 atoms, 32 k-points): 8 s on one H100 GPU.", "r²SCAN DFPT permittivity and Born charges with their ground state (16 atoms, 32 k-points, further k-points of its own for the field's response): 18 s on 16 vCPUs (AMD EPYC).", "r²SCAN+rVV10 single point with Berry-phase polarisation, 5 runs (16 atoms, 5×5×5 k-mesh): 52 s to 6.2 min each on 4 vCPUs, summing to 12 min.", "Together these used 53 vCPU-minutes and 8 s of an H100."]}}